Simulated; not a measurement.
{"formula": "NiRuCuSi", "space_group": "F-43m", "property": "optical response and colour of a metal", "method": {"name": "r²SCAN", "program": "dft", "known_error": "In our tests on 21 metals, its reflectance near 633 nm missed the measured one by 4 percentage points in the median, but by 19 to 28 in copper, TiN and AuAl₂, and in an earlier test by 38 in VN."}, "notes": ["The spectrum is that of independent particles, without local fields or spin–orbit coupling. The free electrons' damping isn't calculated, but taken as 0.1 eV. The transitions between bands are smeared by 0.1 eV, and their lifetimes, which would smooth peaks and dips, are left out.", "A reflectance is a flat surface's at normal incidence, and the colour is that of its mirror reflection in daylight. They and ε are means over polarisations. The film is free-standing and has that mean ε, and the sunlight is AM1.5G. The sphere is far smaller than the wavelength, and a value for a range is a mean over photon energy. The dip is the lowest clear local minimum from 390 to 750 nm, and its place is only rough.", "r²SCAN puts the filled d bands of Cu too high, so any transitions from them begin too low, in a true metal by some tenths of an eV.", "The lowest plasmon is taken as the first energy at which ε₁ rises through zero with an ε₂ under 2, or under 5 if that zero is sharp. The strongest peak of energy loss can lie far higher. Over 8 eV ε₁ often grazes zero, so the plasmon can be many eV wide, and another zero could have counted. Its energy hasn't been tested against measurement."], "structure": {"cell": {"a": 5.712}, "sites": [["Ni", "4a", 0, 0, 0], ["Ru", "4b", 0.5, 0.5, 0.5], ["Cu", "4c", 0.25, 0.25, 0.25], ["Si", "4d", 0.75, 0.75, 0.75]], "relaxed_in": "r²SCAN", "starting_structure": "a calculated one from the Alexandria database"}, "values": {"unscreened_plasma_energy_of_free_electrons_eV": 5.09, "lowest_plasmon_eV": 20.57, "interband_onset_eV": null, "reflectance_percent": {"450 nm": 44, "550 nm": 49, "633 nm": 57, "650 nm": 58}, "permittivity_at_633_nm": {"ε1": -4.4, "ε2": 17}, "dip_in_reflectance": {"wavelength_nm": 430, "reflectance_percent": 41}, "interband_ε2": {"0.5 eV": 25, "0.75 eV": 38, "1 eV": 33, "1.25 eV": 24, "1.5 eV": 31, "2 eV": 16, "3 eV": 13, "5 eV": 6.5}, "plasmonic_quality_−ε1/ε2_at_633_nm": 0.26, "colour_CIELAB": {"L*": 76, "a*": 3, "b*": 5, "C*": 6}, "sunlight_absorbed_by_an_opaque_piece_percent": 42, "daylight_through_a_10_nm_film_percent": 30, "absorption_of_a_small_sphere_in_water_um2_per_um3": {"400 to 700 nm": 17, "700 to 1350 nm": 5.1}, "mean_interband_ε2_from_800_to_2500_nm": 31}, "ground_state": {"method": "r²SCAN", "program": "dft", "energy_above_hull_meV_per_atom": 101, "magnetic_order": "none"}, "notes_on_the_results": {"notes": ["The mean ε₁ first rises through zero at 1.34 eV, but with an ε₂ of 24 that is too damped to count as a plasmon. The lowest zero that is sharp, or has little loss, is the plasmon at 20.57 eV.", "Up to 8 eV, the mean ε₂ of the transitions between bands has local peaks of 40 at 0.8 eV, 32 at 1.5 eV and 7.9 at 5.6 eV. It is already over 1 at 0.3 eV, the lowest energy that is looked at, so no onset is given. A clear window, in which it stays under 1 just above the plasmon, is looked for only where the plasmon lies under 5 eV.", "Between 0.5 and 5 eV, a small sphere of it in water absorbs with its most prominent peak at 4.76 eV, where its cross-section for each volume is 54 μm² per μm³ and ε is 0.77 + 6.8i. The sphere's plasmon needs ε₁ near −3.5 and a small ε₂."]}, "run_times": {"this_property": ["r²SCAN single point with independent-particle optics (4 atoms, 11×11×11 k-mesh, 55 bands, k·p interpolation between the k-points): 19 s on 4 vCPUs (AMD EPYC)."]}}